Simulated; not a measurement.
{"formula": "Ga2SbAs", "space_group": "P-4m2", "property": "point defect", "of": {"defect": "Sb on Ga's site"}, "method": {"name": "HSE06 supercell at one k-point, with the atoms held where r²SCAN+rVV10 left them after a search in PBEsol, and corrected for its size", "program": "VASP 6.6.1, with our DFT code for the band gap and the permittivities, our DFT code for the step to the valence-band top, and pydefect 0.10.1 for the correction", "known_error": "This sort of defect wasn't checked systematically, but donors' levels deeper than 0.1 eV were 0.3 eV from measured ones on average, and anion vacancies' 0.5 eV. Any check of this hybrid's levels against measurement, here or in the notes, used r²SCAN's step from the supercell's highest filled level to the valence-band top. None was repeated with the hybrid's own step, which is used here. That step is calculated in our DFT code, and is taken to be the same in VASP."}, "notes": ["Only the nearest neighbours are listed, so longer bonds may be left out.", "The remaining notes are on the crystal's structure and ground state.", "The ground state's two gaps alone don't show whether spin–orbit coupling has inverted the bands.", "With spin–orbit coupling a gap in r²SCAN+rVV10 is usually too narrow, unless the bands are inverted, so it needn't be nearer the real one than the gap without."], "caution": "Some of these results are doubtful; see the notes after them.", "structure": {"cell": {"a": 4.157, "c": 5.88}, "sites": [["Ga", "2g", 0, 0.5, 0.2672], ["Sb", "1a", 0, 0, 0], ["As", "1c", 0.5, 0.5, 0.5]], "relaxed_in": "r²SCAN+rVV10", "starting_structure": "an ordered model of a disordered alloy, made by putting other elements into a structure from the Materials Project or the Crystallography Open Database and relaxing it with the learned potential PET-OMat"}, "values": {"host_band_gap_eV": 0.66, "stable_charges": [2, 1, 0], "further_charges_may_be_stable": true, "transition_levels": [{"charges": "+2/+1", "above_valence_band_eV": 0.33, "below_conduction_band_eV": 0.33}, {"charges": "+1/0", "above_valence_band_eV": 0.58, "below_conduction_band_eV": 0.08}]}, "ground_state": {"method": "r²SCAN+rVV10", "program": "our DFT code", "energy_above_hull_meV_per_atom": 35, "magnetic_order": "none"}, "notes_on_the_results": {"notes": ["Charges from +2 to 0 were calculated, in a supercell of 48 atoms whose images lie 11.0 Å apart. There, at one mean-value k-point, away from Γ, VASP relaxed nine defect structures with PBEsol, and then, with r²SCAN+rVV10, the best at each charge that the defect held. A relaxation stops, often at its first step in the second functional, once it is predicted to gain under 4 meV more in the first or 8 meV in the second, and that gain is counted. One that runs out of steps may have up to 50 meV left. The size correction (after Kumagai and Oba) uses a static permittivity of 15.9. Across a direct gap of only 0.32 eV that permittivity may be too large, and so the correction too small.", "VASP then ran HSE06 on three of the defect's structures and on the perfect cell, with the atoms held. Those are the states that were stable in r²SCAN or might become so, and the hybrid hasn't tested any other charge. The valence-band top is the perfect cell's highest level, moved by HSE06's own step from its k-point to the true top, and the gap of 0.7 eV is HSE06's by our DFT code. These values leave out spin–orbit coupling, which narrows the ground state's gap by 0.18 eV. The step from the perfect cell's highest filled level to the valence-band top is 0.56 eV, by two HSE06 runs in our DFT code on r²SCAN+rVV10's structures: the perfect supercell at its one k-point, and the crystal's own cell on a k-mesh. Having only one k-point shifts that level, usually downwards through the exact exchange, and counting the step from it cancels that error.", "As the Fermi level rises through the gap, the defect's charge goes from +2 to +1, then 0. (+2/+1) lies 0.33 eV above the valence-band top and 0.33 eV below the conduction-band bottom. (+1/0) lies 0.58 eV above the valence-band top and 0.08 eV below the conduction-band bottom. No negative state was found to be stable in the gap.", "Counting from the valence-band top, the study from r²SCAN+rVV10's energies, in the same gap, has (+2/+1) at 0.16 eV; (+1/0) at 0.44 eV.", "At a charge of +2, it has 2 As at 2.66 Å and 2 Sb at 2.78 Å, where Ga had 2 As at 2.49 Å and 2 Sb at 2.61 Å. At a charge of +1, with one unpaired electron and 65% of the atoms' spin on two As and one Sb, it has 2 As at 2.74 Å and 2 Sb at 2.81 Å, where Ga had 2 As at 2.49 Å and 2 Sb at 2.61 Å. At a charge of 0, it has 2 As at 2.75 to 2.79 Å and 2 Sb at 2.83 Å, where Ga had 2 As at 2.49 Å and 2 Sb at 2.61 Å, and lies 0.3 Å off the site.", "No run was made at a negative charge, since the search stops where PBEsol shows no level of the defect's own for more electrons, so such a state isn't ruled out.", "The remaining notes are on the crystal's structure and ground state.", "In r²SCAN+rVV10, a gap as narrow as this crystal's is often half the real one, or less."]}, "run_times": {"this_property": ["Our DFT code, r²SCAN single point, 2 runs (4 atoms): 5 s (96 k-points) and 7 s (392 k-points) on 4 vCPUs (AMD EPYC).", "Our DFT code, r²SCAN single point with band energies, 4 runs (4 atoms): from 7 s (216 k-points, bands at 13 k-points) to 9 s (216 k-points, bands at 138 k-points) on 4 vCPUs (AMD EPYC), summing to 30 s.", "Our DFT code, HSE06 single point with band energies (4 atoms, 245 k-points, bands at 3 k-points): 44 s on 16 vCPUs (AMD EPYC).", "Our DFT code, r²SCAN DFPT Γ-point phonons, permittivity and Born charges with their ground state (4 atoms, 392 k-points, 4,400-point k-mesh for the density and further k-points of its own for the field's response): 47 s on 16 vCPUs (AMD EPYC).", "pydefect, finite-size charge corrections, 9 runs: 2 to 3 s each on 4 vCPUs (AMD EPYC), summing to 20 s.", "Our DFT code, HSE06 single point of the perfect supercell for the step to the valence-band top (48 atoms, 1 k-point): 13 s on 16 vCPUs (Intel Xeon).", "Our DFT code, HSE06 single point with band edges for the step to the valence-band top (4 atoms, 180 k-points): 7 s on 16 vCPUs (Intel Xeon).", "Its runs, timed or not, include those on the perfect crystal, and the semilocal search for the defect's structures."]}}